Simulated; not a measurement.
{"formula": "CsScGeS3", "space_group": "P2_1/m", "property": "electric field gradients and quadrupole couplings", "method": {"name": "r²SCAN+rVV10", "program": "dft", "known_error": "In our tests on 74 crystals, 83 quadrupole couplings of various elements lay typically 10% from the measured ones, and within 25% four times in five, though small ones can be far off."}, "notes": ["The gradients are for atoms at rest. Vzz is the tensor's principal value of largest size. A coupling is the size of eQVzz/h, for the isotope's tabulated quadrupole moment Q (Stone, IAEA, INDC(NDS)-0833, 2021). A site's number counts its element's sites in the structure's order.", "The remaining notes are on the crystal's structure and ground state.", "The gap in r²SCAN+rVV10 is typically 20 to 30% too narrow, by our tests."], "caution": "Some of these results are doubtful; see the notes after them.", "structure": {"cell": {"a": 8.677, "b": 3.768, "c": 10.745, "beta": 113.79}, "sites": [["Cs", "2e", 0.2236, 0.25, 0.2671], ["Sc", "2e", 0.6257, 0.25, 0.1509], ["Ge", "2e", 0.1343, 0.25, 0.5626], ["S", "2e", 0.1431, 0.25, 0.779], ["S", "2e", 0.5929, 0.25, 0.9059], ["S", "2e", 0.6693, 0.25, 0.408]], "relaxed_in": "r²SCAN+rVV10", "starting_structure": "a calculated one from the Open Quantum Materials Database"}, "values": {"sites": {"Cs": {"Vzz_1e21_V_per_m2": -10.9, "asymmetry": 0.55, "isotope": "133Cs", "quadrupole_coupling_size_MHz": 0.902, "highest_NQR_line_MHz": 0.187}, "Sc": {"Vzz_1e21_V_per_m2": 0.34, "asymmetry": 0.6, "Vzz_axis": "at 83° to its shortest bond (to S)", "isotope": "45Sc", "quadrupole_coupling_size_MHz": 1.81, "highest_NQR_line_MHz": 0.372}, "Ge": {"Vzz_1e21_V_per_m2": -9.99, "asymmetry": 0.23, "isotope": "73Ge", "quadrupole_coupling_size_MHz": 47.3, "highest_NQR_line_MHz": 7.86}, "S1": {"Vzz_1e21_V_per_m2": 10.5, "asymmetry": 0.01, "isotope": "33S", "quadrupole_coupling_size_MHz": 17.6, "highest_NQR_line_MHz": 8.81}, "S2": {"Vzz_1e21_V_per_m2": -0.4, "asymmetry": 0.37, "isotope": "33S", "quadrupole_coupling_size_MHz": 0.672, "highest_NQR_line_MHz": 0.343}, "S3": {"Vzz_1e21_V_per_m2": -7.95, "asymmetry": 0.95, "isotope": "33S", "quadrupole_coupling_size_MHz": 13.3, "highest_NQR_line_MHz": 7.6}}}, "ground_state": {"method": "r²SCAN+rVV10", "program": "dft", "energy_above_hull_meV_per_atom": 30, "magnetic_order": "none"}, "notes_on_the_results": {"notes": ["Where the asymmetry is near 1, Vzz's sign and axis say little."]}, "run_times": {"this_property": ["r²SCAN+rVV10 single point with electric field gradients (12 atoms, 120 k-points): 10 s on 16 vCPUs (Intel Xeon)."]}}